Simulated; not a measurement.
{"formula": "Hf5Sn3", "space_group": "P6_3/mcm", "property": "electric field gradients and quadrupole couplings", "method": {"name": "r²SCAN", "program": "dft", "known_error": "In our tests on 74 crystals, 83 quadrupole couplings of various elements lay typically 10% from the measured ones, and within 25% four times in five, though small ones can be far off."}, "notes": ["The gradients are for atoms at rest. Vzz is the tensor's principal value of largest size. A coupling is the size of eQVzz/h, for the isotope's tabulated quadrupole moment Q (Stone, IAEA, INDC(NDS)-0833, 2021). A site's number counts its element's sites in the structure's order.", "Spin–orbit coupling is left out, which can move the gradients at and beside Hf and Sn. In our tests it moved some heavy elements' by next to nothing, and Bi's in Bi₂Se₃ by over half."], "caution": "Some of these results are doubtful; see the notes after them.", "structure": {"cell": {"a": 8.407, "c": 5.705}, "sites": [["Hf", "4d", "1/3", "2/3", 0], ["Hf", "6g", 0.2456, 0, 0.25], ["Sn", "6g", 0.6075, 0, 0.25]], "relaxed_in": "r²SCAN", "starting_structure": "a measured one from the Crystallography Open Database"}, "values": {"sites": {"Hf1": {"Vzz_1e21_V_per_m2": -5.44, "asymmetry": 0.0, "Vzz_axis": "along c (towards a neighbouring Hf)", "isotope": "177Hf", "quadrupole_coupling_size_MHz": 443, "highest_NQR_line_MHz": 94.9}, "Hf2": {"Vzz_1e21_V_per_m2": -11.6, "asymmetry": 0.4, "Vzz_axis": "at right angles to c (towards a neighbouring Sn)", "isotope": "177Hf", "quadrupole_coupling_size_MHz": 947, "highest_NQR_line_MHz": 200}, "Sn": {"Vzz_1e21_V_per_m2": 10.4, "asymmetry": 0.92}}}, "ground_state": {"method": "r²SCAN", "program": "dft", "energy_above_hull_meV_per_atom": 0, "magnetic_order": "none"}, "notes_on_the_results": {"notes": ["At Sn, a coarser mesh of k-points may change the gradient by up to a quarter, or by 0.04 × 10²¹ V/m² where it is small.", "Where the asymmetry is near 1, Vzz's sign and axis say little."]}, "run_times": {"this_property": ["r²SCAN single point with electric field gradients (16 atoms, 704 k-points): 23 s on 16 vCPUs (AMD EPYC).", "r²SCAN single point with electric field gradients (16 atoms, 324 k-points): 37 s on 4 vCPUs (AMD EPYC).", "Together these used 8.6 vCPU-minutes."]}}